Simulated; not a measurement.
{"formula": "Ag2FeSn3Se8", "space_group": "R-3m", "property": "magnetic moments under pressure", "method": {"name": "r²SCAN, from cells of slightly less and more volume with the shape and atoms relaxed, at 0 K", "program": "dft", "known_error": "In our tests of r²SCAN on three strongly magnetic metals, the net moment's fall with pressure was within 12% of the measured one in two of them, but three times too small in YFe₂, and in 29 crystals whose d ln m/d ln V was 1 or more, another meta-GGA found no magnetic order in half, and typically differed by a factor of two in the rest."}, "notes": ["The values leave out spin–orbit coupling.", "The remaining notes are on the crystal's structure and ground state.", "Without a U, r²SCAN can turn an insulating sulfide or selenide with moments into a metal, as r²SCAN did GaV₄S₈ in our tests, though most such metals had no gap in HSE06 either.", "r²SCAN can give a metal moments that are too large, or that the real one lacks, and can choose the wrong order."], "caution": "The crystal's structure or ground state is in some doubt; see the notes after the results.", "values": {"log_moment_slope_with_log_volume": 0.29, "hydrostatic_bulk_modulus_GPa": 58.7}, "structure": {"cell": {"a": 7.974, "c": 19.186}, "sites": [["Ag", "6c", 0, 0, 0.3896], ["Fe", "3a", 0, 0, 0], ["Sn", "9d", 0.5, 0, 0.5], ["Se", "6c", 0, 0, 0.2475], ["Se", "18h", 0.1503, 0.8497, 0.0832]], "relaxed_in": "r²SCAN", "starting_structure": "a calculated one, made by putting other elements into a structure from the Materials Project or the Crystallography Open Database and relaxing it with the learned potential PET-OMat"}, "ground_state": {"method": "r²SCAN", "program": "dft", "energy_above_hull_meV_per_atom": 12, "magnetic_order": "antiferromagnetic"}, "notes_on_the_results": {"notes": ["With 2% less and more volume (steps of 0.02 in ln V), and the shape and atoms relaxed, in the same magnetic order, the pressure changes by +1.23 and −1.12 GPa, which is a bulk modulus of 58.7 GPa. Each 1% of volume changes a by 0.29% and c by 0.43%.", "The integral of the spin density's size, which is 0.30 μB per atom, changes by −0.60% when squeezed and by +0.55% when stretched, so d ln m/d ln V is 0.29.", "The remaining notes are on the crystal's structure and ground state.", "In its magnetic order, a distortion shifts atoms by up to 0.02 Å, which is averaged out in the structure that is given.", "Spin–orbit coupling takes the ground state's density of states at the Fermi level from 0.08 to 0.28 per eV per atom."]}, "run_times": {"this_property": ["r²SCAN relaxation in a fixed cell, 7 runs (28 atoms, 147 k-points, spin-polarised): from 90 s (1 step) to 2.9 min (5 steps) on 16 vCPUs (AMD EPYC), summing to 16 min."]}}